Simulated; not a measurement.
{"formula": "Sc2Ni6C", "space_group": "Fm-3m", "property": "optical response and colour of a metal", "method": {"name": "r²SCAN", "program": "dft", "known_error": "In our tests on 21 metals, its reflectance near 633 nm missed the measured one by 4 percentage points in the median, but by 19 to 28 in copper, TiN and AuAl₂, and in an earlier test by 38 in VN."}, "notes": ["The spectrum is that of independent particles, without local fields or spin–orbit coupling. The free electrons' damping isn't calculated, but taken as 0.1 eV. The transitions between bands are smeared by 0.1 eV, and their lifetimes, which would smooth peaks and dips, are left out.", "A reflectance is a flat surface's at normal incidence, and the colour is that of its mirror reflection in daylight. They and ε are means over polarisations. The film is free-standing and has that mean ε, and the sunlight is AM1.5G. The sphere is far smaller than the wavelength, and a value for a range is a mean over photon energy. The dip is the lowest clear local minimum from 390 to 750 nm, and its place is only rough.", "The lowest plasmon is taken as the first energy at which ε₁ rises through zero with an ε₂ under 2, or under 5 if that zero is sharp. The strongest peak of energy loss can lie far higher. Over 8 eV ε₁ often grazes zero, so the plasmon can be many eV wide, and another zero could have counted. Its energy hasn't been tested against measurement."], "structure": {"cell": {"a": 7.491}, "sites": [["Sc", "8c", 0.25, 0.25, 0.25], ["Ni", "24e", 0.2555, 0, 0], ["C", "4a", 0, 0, 0]], "relaxed_in": "r²SCAN", "starting_structure": "a calculated one from the Alexandria database"}, "values": {"unscreened_plasma_energy_of_free_electrons_eV": 2.53, "lowest_plasmon_eV": 14.58, "interband_onset_eV": null, "reflectance_percent": {"450 nm": 48, "550 nm": 49, "633 nm": 54, "650 nm": 55}, "permittivity_at_633_nm": {"ε1": -0.16, "ε2": 20}, "dip_in_reflectance": {"wavelength_nm": 520, "reflectance_percent": 47}, "interband_ε2": {"0.5 eV": 104, "0.75 eV": 41, "1 eV": 24, "1.25 eV": 19, "1.5 eV": 21, "2 eV": 19, "3 eV": 15, "5 eV": 10}, "plasmonic_quality_−ε1/ε2_at_633_nm": 0.01, "colour_CIELAB": {"L*": 76, "a*": 3, "b*": 2, "C*": 4}, "sunlight_absorbed_by_an_opaque_piece_percent": 45, "daylight_through_a_10_nm_film_percent": 26, "absorption_of_a_small_sphere_in_water_um2_per_um3": {"400 to 700 nm": 14, "700 to 1350 nm": 5.9}, "mean_interband_ε2_from_800_to_2500_nm": 36}, "ground_state": {"method": "r²SCAN", "program": "dft", "energy_above_hull_meV_per_atom": 7, "magnetic_order": "none"}, "notes_on_the_results": {"notes": ["The mean ε₁ first rises through zero at 0.18 eV, but with an ε₂ of 240 that is too damped to count as a plasmon. The lowest zero that is sharp, or has little loss, is the plasmon at 14.58 eV.", "Up to 8 eV, the mean ε₂ of the transitions between bands has local peaks of 25 at 1.8 eV and 8.4 at 7.1 eV. It is already over 1 at 0.3 eV, the lowest energy that is looked at, so no onset is given. A clear window, in which it stays under 1 just above the plasmon, is looked for only where the plasmon lies under 5 eV.", "The absorption of a small sphere of it in water has no strong, clear peak between 0.5 and 5 eV, but rises to 52 μm² per μm³ by 5 eV. The sphere's plasmon needs ε₁ near −3.5 and a small ε₂."]}, "run_times": {"this_property": ["r²SCAN single point with independent-particle optics (9 atoms, 8×8×8 k-mesh, 145 bands, k·p interpolation between the k-points): 48 s on 4 vCPUs (AMD EPYC)."]}}